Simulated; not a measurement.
{"formula": "K3YU2Se6", "space_group": "C2/m", "property": "electric field gradients and quadrupole couplings", "method": {"name": "r²SCAN+rVV10", "program": "dft", "known_error": "In our tests on 74 crystals, none a known magnet or with a U, 83 quadrupole couplings lay typically 10% from the measured ones, but small ones can be far off, and in four salts with nearly degenerate d orbitals Fe's Mössbauer splittings were mostly 1.6 to 3 times too large."}, "notes": ["The gradients are for atoms at rest. Vzz is the tensor's principal value of largest size. A coupling is the size of eQVzz/h, for the isotope's tabulated quadrupole moment Q (Stone, IAEA, INDC(NDS)-0833, 2021). A site's number counts its element's sites in the structure's order.", "Spin–orbit coupling is left out, which can move the gradients at and beside U. In our tests it moved some heavy elements' by next to nothing, and Bi's in Bi₂Se₃ by over half.", "The remaining notes are on the crystal's structure and ground state.", "A partly filled 5f shell has several states in r²SCAN, and a calculation can end in one that is up to 0.1 eV per atom above the lowest, with another gap and another ranking of the magnetic orders.", "The ground state's moments on uranium are the spins alone, without the orbital moments that spin–orbit coupling brings. The real moments on uranium, and their order, may be quite different, or they may vanish.", "r²SCAN puts the filled 5f levels of uranium too high and the empty ones too low, so the real gap may be much wider than r²SCAN's.", "The ground state's band edges weren't searched for again with spin–orbit coupling, so its gap with that may be too wide. The ground state's two gaps alone don't show whether spin–orbit coupling has inverted the bands.", "With spin–orbit coupling a gap in r²SCAN+rVV10 is usually too narrow, unless the bands are inverted, so it needn't be nearer the real one than the gap without.", "r²SCAN+rVV10 can choose the wrong magnetic order, or give one to a crystal that really has none."], "structure": {"cell": {"a": 7.394, "b": 12.806, "c": 7.962, "beta": 108.04}, "sites": [["K", "2a", 0, 0, 0], ["K", "4g", 0, 0.3321, 0], ["Y", "2d", 0, 0.5, 0.5], ["U", "4h", 0, 0.1665, 0.5], ["Se", "4i", 0.2449, 0, 0.7122], ["Se", "8j", 0.2336, 0.337, 0.712]], "relaxed_in": "r²SCAN+rVV10", "starting_structure": "a calculated one from the Alexandria database"}, "values": {"sites": {"K1": {"Vzz_1e21_V_per_m2": -1.26, "asymmetry": 0.13, "Vzz_axis": "at 43° to its shortest bond (to Se)", "isotope": "39K", "quadrupole_coupling_size_MHz": 1.84, "highest_NQR_line_MHz": 0.924}, "K2": {"Vzz_1e21_V_per_m2": -1.22, "asymmetry": 0.03, "Vzz_axis": "at 43° to its shortest bond (to Se)", "isotope": "39K", "quadrupole_coupling_size_MHz": 1.78, "highest_NQR_line_MHz": 0.888}, "Y": {"Vzz_1e21_V_per_m2": 0.8, "asymmetry": 0.03}, "U": {"Vzz_1e21_V_per_m2": null}, "Se1": {"Vzz_1e21_V_per_m2": 2.0, "asymmetry": 0.27}, "Se2": {"Vzz_1e21_V_per_m2": 1.97, "asymmetry": 0.28}}}, "ground_state": {"method": "r²SCAN+rVV10", "program": "dft", "energy_above_hull_meV_per_atom": 4, "magnetic_order": "antiferromagnetic"}, "notes_on_the_results": {"notes": ["In 10²¹ V/m², Vzz comes out as +7.82 (asymmetry 0.04) at U. That isn't given as a value, since the f shell may be partly filled, and this calculation can't be relied on for which of its orbitals are filled.", "The gradients are those of the magnetic state, whose order, uneven filling of the orbitals or slight distortion can give a site a gradient or an asymmetry that the structure's symmetry forbids. Where it makes a site's atoms differ, the largest is given. Vzz runs from +1.89 to +1.97 at Se2. An NQR line leaves out the hyperfine field of that order, which would split it."]}, "run_times": {"this_property": ["r²SCAN+rVV10 single point with electric field gradients (24 atoms, 75 k-points, spin-polarised): 34 min on 16 vCPUs (Intel Xeon)."]}}